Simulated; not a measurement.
{"formula": "Sc3Ir3Ge2B", "space_group": "P-62m", "property": "Mössbauer parameters", "of": {"nucleus": "193Ir"}, "method": {"name": "r²SCAN", "program": "dft", "known_error": "These runs use's own PAW data, which differ from the ground state's."}, "notes": ["Spin–orbit coupling is left out, which can move the gradients at and beside Ir. In our tests it moved some heavy elements' by next to nothing, and Bi's in Bi₂Se₃ by over half."], "values": {"sites": {"Ir": {"isomer_shift_mm_per_s": 0.07, "quadrupole_splitting_mm_per_s": 2.5, "Vzz_1e21_V_per_m2": 16.2, "asymmetry": 0.1, "Vzz_axis": "along c"}}}, "structure": {"cell": {"a": 6.654, "c": 3.546}, "sites": [["Sc", "3f", 0.3901, 0, 0], ["Ir", "3g", 0.767, 0, 0.5], ["Ge", "2d", "1/3", "2/3", 0.5], ["B", "1a", 0, 0, 0]], "relaxed_in": "r²SCAN", "starting_structure": "a calculated one, made by putting other elements into a structure from the Materials Project or the Crystallography Open Database and relaxing it with the learned potential PET-OMat"}, "ground_state": {"method": "r²SCAN", "program": "dft", "energy_above_hull_meV_per_atom": 34, "magnetic_order": "none"}, "notes_on_the_results": {"notes": ["The parameters are for atoms at rest. Velocities are for the γ ray of 73 keV. The splitting has the sign of eQVzz, for the ground level's tabulated quadrupole moment Q of +751 mb (Stone, IAEA, INDC(NDS)-0833, 2021).", "By Löwdin's projections in the DFT code, Ir's d orbitals hold 7.96 electrons, and dxy + dx²−y² − (dxz + dyz)/2 − dz² is −0.14, with z along the axis of Vzz. These counts move charge from anions to cations, so they compare only between sites with like neighbours, and to about 0.03 electron. A positive imbalance makes Vzz more positive, but uneven p orbitals, which aren't counted, often outweigh it.", "The isomer shift is against Ir metal, from the density at the nucleus by a straight line that is fitted to the measured shifts of 7 sites. So few sites make the known error itself unsure, and five of them are complex ions, which we calculated in salts of our own choice."]}, "run_times": {"this_property": ["r²SCAN single point with electric field gradients (9 atoms, 3,381 k-points): 64 s on 4 vCPUs (Intel Xeon).", "r²SCAN single point with electric field gradients on a coarser k-mesh as a check (9 atoms, 1,800 k-points): 46 s on 4 vCPUs (Intel Xeon).", "r²SCAN single point (9 atoms, 896 k-points): 37 s on 4 vCPUs (AMD EPYC).", "Together these used 9.8 vCPU-minutes."]}}